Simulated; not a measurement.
{"subject": "Diffusion of one Pt adatom on Mo(110) under 1.5% of biaxial compression", "series": ["Adatoms on Mo(110) under 1.5% of biaxial compression, in which the adatom changes", "Pt adatoms on Mo(110), under strain, in which the biaxial strain changes"], "substrate": "The cell has Mo₆₄ and one adatom, in 10.73 × 10.73 Å at 109°, and is 22.2 Å high. It was cut from the bcc crystal (a = 3.143 Å in r²SCAN+rVV10), with close-packed rows along x, and its lowest 32 atoms are held. The clean slab was relaxed in each semilocal method, also from one random shake, which found nothing lower by over 0.02 eV. No other reconstruction was tried, whatever the real face does.", "method": {"r²SCAN+rVV10": "Plane-wave PAW in the DFT code, with a cutoff of 570 eV (the middle of a smooth one), 3 × 3 k-points centred on Γ, Gaussian smearing of 0.15 eV extrapolated to zero, and a dipole correction. Sites and saddles were run without spin, unless a test of each found a lower magnetic state. Each site and saddle is converged to 0.03 eV/Å on DFT's own forces, and each saddle's DFT curvature along its path is negative or nearly zero, unless a doubt says otherwise. Forces had an SCF tolerance of 1e-6 eV an atom, which is looser than the default. Each energy had the default, and the program's search for lower electronic states.", "PBEsol": "Converged in the same way at its own lattice constant (-0.4%), with a cutoff of 420 eV. Its points began at r²SCAN+rVV10's, and it had no search of its own for other sites or paths.", "RPBE": "Converged in the same way at its own lattice constant (+1.0%), with a cutoff of 420 eV. Its points began at r²SCAN+rVV10's, and it had no search of its own for other sites or paths.", "search": "The learned potential PET-MAD-S v1.6.0 and then PET-OMAD-S v1.0.0, corrected to this case's 11 r²SCAN+rVV10 points, proposed the structures. From 6 unlike places it found 1 site and traced 2 paths between sites, and 2 exchanges with one surface atom, of which DFT followed the lowest if it came within about 0.6 eV of the hops. Every energy here is DFT's, but which sites a saddle joins, and the stability of each point in other directions, rest on that corrected potential. An exchange that DFT didn't follow can still end far below the adatom's lowest site.", "left_out": "The energies have no zero-point or thermal part, and no spin–orbit coupling. The cell is neutral, and the surface has no defects but those named."}, "known_errors": ["No measurement on a strained, capped, alloyed or partly covered metal was compared. Against 87 measured barriers on flat faces, mostly of metals, r²SCAN+rVV10's median error is 26% (0.08 eV), more often too high than too low, which misses our mark of 20%. Between cases that share an adatom or a substrate and differ by over 0.1 eV, it has the right order in 169 of 186 pairs, with a mean error of 47% of the mean difference. The measurements have errors too, and those of different laboratories sometimes differ severalfold. On the 67 that all three have, the median errors are 25% in r²SCAN+rVV10, 26% in PBEsol and 19% in RPBE.", "Against 26 measured adsorption energies of metal atoms, nearly all on metals, r²SCAN+rVV10's median error is 26% (0.53 eV; always guessing the measured median gives 15%), and it binds too strongly in 21. That misses our mark of 10%.", "A harder search from other starts, begun on another potential, was made for 24 random cases of this sort. It changed none of 31 barriers by over 0.03 eV, and 2 more had a value in only one of the searches. Rearranged structures are only met by chance, and it met one over 0.1 eV below the usual search's lowest in 1 of those cases. In one its lowest site was 1.6 eV (20%) higher.", "In 15 random cases on flat metals, two more layers with a finer k-mesh and more vacuum changed barriers by a mean of 0.01 eV (2% of their mean size) and at most 0.03 eV, and adsorption energies by a mean of 0.04 eV (1% or less of their mean size) and at most 0.14 eV. In 1 case the larger cell gave no barrier. In one more the two cells' lowest sites were unlike structures, 2.8 eV apart.", "In 11 random cases on flat metals, a wider cell changed barriers by a mean of 0.01 eV (3% of their mean size) and at most 0.07 eV, and adsorption energies by a mean of 0.04 eV (1% of their mean size) and at most 0.11 eV. In one more the two cells' lowest sites were unlike structures, 1.1 eV apart."], "meanings": "An adsorption energy is from the clean slab and the free atom, and is negative where the atom binds. A barrier for hopping is the highest saddle on the lowest route that was found from the adatom's lowest site to a copy of it, less that site's energy. A structure counts as rearranged, and not as a site, if an atom of the slab has left its place, or if the adatom lies over 2 Å below where it would touch the slab from above (by covalent radii).", "energies_eV": {"barrier for hopping, in the easiest direction": {"r²SCAN+rVV10": 0.594, "PBEsol": 0.591, "RPBE": 0.508}, "adsorption energy": {"r²SCAN+rVV10": -6.667, "PBEsol": -6.897, "RPBE": -5.689}}, "agreement_between_methods": ["The barrier for hopping spans 0.086 eV among these 3 methods, or 15% of their mean size.", "The adsorption energy spans 1.208 eV among these 3 methods, or 19% of their mean size.", "They agree on the sign of each energy that more than one of them gives."], "rates_per_second": {"about": "At 25, 100, 250 and 400 °C, for crossing one copy of that saddle from the site that its barrier counts from, by transition-state theory with no tunnelling or recrossing. Every method takes r²SCAN+rVV10's prefactors, which treat the adatom alone, on a held slab, as a quantum harmonic oscillator. The prefactors haven't been checked against measurements, and an error of 0.1 eV in a barrier changes a rate 49-fold at 25 °C and 5.6-fold at 400 °C.", "hopping, in the easiest direction": {"prefactor": "1.1e12, 1.1e12, 1.1e12, 1.1e12 (from vibrations of 1.1, 2.5 and 4.4 THz at the site, and 2.4 and 4.5 THz across the saddle)", "r²SCAN+rVV10": "1.0e2, 1.0e4, 2.1e6, 3.9e7", "PBEsol": "1.1e2, 1.1e4, 2.2e6, 4.1e7", "RPBE": "2.9e3, 1.5e5, 1.4e7, 1.7e8", "fastest_over_slowest": "28, 15, 6.7, 4.4"}}, "routes_in_r²SCAN+rVV10": {"barrier for hopping, in the easiest direction": "Routes of this height span the whole plane. On the corrected potential one of them has 1 move, of 2.7 Å, and advances by (-2.7, 0.0) Å."}, "sites_and_saddles_in_r²SCAN+rVV10": {"lowest site": {"place": "a long bridge (the lattice's own site)", "nearest_neighbours_A": "2 Mo at 2.51, 2 Mo at 2.86", "height_over_the_clean_slab's_outermost_atom_A": 1.92, "most_displaced_atom_of_the_slab": "Mo, by 0.10 Å", "adatom's_Bader_charge_e": -0.79, "adatom's_Hirshfeld_moment_muB": 0.0, "change_in_the_work_function_eV": -0.16, "atoms_around_the_adatom_A": "Pt 0.00 0.00 0.00; Mo 0.95 1.34 -1.90; Mo -0.95 -1.34 -1.90; Mo 1.77 -1.25 -1.86; Mo -1.78 1.26 -1.86; Mo 0.00 0.00 -4.07"}, "saddle of the hop": {"energy_over_the_lowest_site_eV": 0.594, "place": "a short bridge", "nearest_neighbours_A": "2 Mo at 2.47", "height_over_the_clean_slab's_outermost_atom_A": 2.0, "most_displaced_atom_of_the_slab": "Mo, by 0.10 Å", "adatom's_Bader_charge_e": -0.77, "adatom's_Hirshfeld_moment_muB": 0.0, "change_in_the_work_function_eV": -0.11, "adatom's_rough_share_of_the_motion_along_the_path": 0.94, "atoms_around_the_adatom_A": "Pt 0.00 0.00 0.00; Mo -0.49 1.36 -2.00; Mo 0.49 -1.36 -2.00; Mo 2.23 1.25 -1.94; Mo -2.23 -1.25 -1.94; Mo 3.14 -1.27 -1.97; Mo -3.14 1.27 -1.97"}}, "clean_surface": {"work_function_eV": {"r²SCAN+rVV10": 4.82, "PBEsol": 4.78, "RPBE": 4.5}, "top_layer's_d_band_centre_from_the_Fermi_level_eV": {"r²SCAN+rVV10": {"Mo": -0.24}}}, "free_atom": {"moment_muB": {"r²SCAN+rVV10": 2.0, "PBEsol": 2.0, "RPBE": 2.0}, "has_fractional_occupations_in": ["PBEsol"]}, "run_times": ["r²SCAN+rVV10 relaxation of a bulk metal in the DFT code (1 atoms): 9 s on 8 vCPUs (AMD EPYC).", "r²SCAN+rVV10 relaxation of a clean slab (64 atoms): 350 s on 16 vCPUs (AMD EPYC).", "search for sites and paths on the learned potential PET-MAD-S v1.6.0 (65 atoms): 103 s on 8 vCPUs (Intel Xeon).", "r²SCAN+rVV10 single points that steer the search in the DFT code, 3 runs (65 atoms): 10 to 21 s each on one H100.", "search for sites and paths on the learned potential PET-OMAD-S v1.0.0, corrected to the DFT points so far, 3 runs (65 atoms): 83 to 154 s each on 8 vCPUs (AMD EPYC, Intel Xeon).", "r²SCAN+rVV10 points that settle a minimum, and its search for lower states, in the DFT code (65 atoms): 46 s on one H100.", "r²SCAN+rVV10 points that settle a saddle, and its search for lower states, in the DFT code (65 atoms): 47 s on one H100.", "r²SCAN+rVV10 single point of a clean slab, with the search for lower states, in the DFT code (64 atoms): 1,413 s on 16 vCPUs (Intel Xeon Platinum 8488C).", "r²SCAN+rVV10 states of a free atom in the DFT code (1 atoms): 323 s on 8 vCPUs (AMD EPYC).", "r²SCAN+rVV10 single points for the adatom's vibrations in the DFT code, 2 runs (65 atoms): 26 s each on one H100.", "PBEsol relaxation of a bulk metal in the DFT code (1 atoms): 7 s on 8 vCPUs (AMD EPYC).", "PBEsol relaxation of a clean slab, 2 runs (64 atoms): 42 to 291 s each on 16 vCPUs (AMD EPYC, Intel Xeon).", "PBEsol single point of a clean slab, with the search for lower states, in the DFT code (64 atoms): 286 s on 16 vCPUs (AMD EPYC).", "PBEsol states of a free atom in the DFT code (1 atoms): 16 s on 8 vCPUs (AMD EPYC).", "PBEsol points that settle a minimum, and its search for lower states, in the DFT code (65 atoms): 29 s on one H100.", "PBEsol points that settle a saddle, and its search for lower states, in the DFT code (65 atoms): 26 s on one H100.", "RPBE relaxation of a bulk metal in the DFT code (1 atoms): 7 s on 8 vCPUs (AMD EPYC).", "RPBE relaxation of a clean slab, 2 runs (64 atoms): 47 to 300 s each on 16 vCPUs (AMD EPYC, Intel Xeon).", "RPBE single point of a clean slab, with the search for lower states, in the DFT code (64 atoms): 349 s on 16 vCPUs (AMD EPYC).", "RPBE states of a free atom in the DFT code (1 atoms): 24 s on 8 vCPUs (AMD EPYC).", "RPBE points that settle a minimum, and its search for lower states, in the DFT code (65 atoms): 25 s on one H100.", "RPBE points that settle a saddle, and its search for lower states, in the DFT code (65 atoms): 30 s on one H100."]}